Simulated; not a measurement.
{"formula": "CsKMnBr4", "space_group": "P2_1/m", "property": "altermagnetism and spin splitting", "method": {"name": "r²SCAN+U+rVV10 (U = 1.7 eV on Mn)", "program": "dft", "known_error": "Its classing of a given order agreed with a second analysis for all 137 antiferromagnets in our tests, so it is as sure as the calculated order and structure."}, "notes": ["These values belong to the calculated collinear order, which may well not be the real one, and another order would have others.", "The remaining notes are on the crystal's structure and ground state.", "In our tests on five chlorides and bromides, the gap in r²SCAN with a U was up to 1.5 eV too narrow.", "r²SCAN+U+rVV10 can choose the wrong magnetic order, or give one to a crystal that really has none."], "values": {"is_altermagnet": false, "largest_spin_moment_within_a_sphere_μB": 4.38}, "structure": {"cell": {"a": 6.941, "b": 7.545, "c": 10.192, "beta": 111.55}, "sites": [["Cs", "2e", 0.2053, 0.25, 0.4182], ["K", "2e", 0.3012, 0.25, 0.9624], ["Mn", "2e", 0.6956, 0.25, 0.7976], ["Br", "2e", 0.9042, 0.25, 0.6453], ["Br", "2e", 0.8954, 0.25, 0.0571], ["Br", "4f", 0.543, 0.0104, 0.2543]], "relaxed_in": "r²SCAN+U+rVV10 (U = 1.7 eV on Mn)", "starting_structure": "a calculated one from the Alexandria database"}, "ground_state": {"method": "r²SCAN+U+rVV10", "program": "dft", "energy_above_hull_meV_per_atom": 43, "magnetic_order": "antiferromagnetic"}, "notes_on_the_results": {"notes": ["In the calculated order, spins are opposed in all of the Mn–Mn pairs at 6.03 Å and in all at 6.80 Å. The real crystal's pattern can be another.", "It isn't an altermagnet, since an inversion takes one spin's atoms to the other's, which makes the two spins' bands the same at every k-point. None of the orders that were searched is one."]}}